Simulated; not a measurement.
{"formula": "Rh2PdInB", "space_group": "P4/mmm", "property": "electric field gradients and quadrupole couplings", "method": {"name": "r²SCAN", "program": "our DFT code", "known_error": "In our tests on 74 crystals, 83 quadrupole couplings of various elements lay typically 10% from the measured ones, and within 25% four times in five, though small ones can be far off."}, "notes": ["The gradients are for atoms at rest. Vzz is the tensor's principal value of largest size. A coupling is the size of eQVzz/h, for the isotope's tabulated quadrupole moment Q (Stone, IAEA, INDC(NDS)-0833, 2021).", "Spin–orbit coupling is left out, which can move the gradients at and beside In. In our tests it moved some heavy elements' by next to nothing, and Bi's in Bi₂Se₃ by over half.", "The gradient at Pd is what is left of large parts that cancel. In our repeats of gradients over 0.3 × 10²¹ V/m² that passed our other checks, our DFT code's and VASP's sizes differed by over a quarter at 3 of 36 sites of Pd and 12 of 55 of Pt."], "caution": "Some of these results are doubtful; see the notes after them.", "structure": {"cell": {"a": 4.12, "c": 4.157}, "sites": [["Rh", "2e", 0, 0.5, 0.5], ["Pd", "1a", 0, 0, 0], ["In", "1c", 0.5, 0.5, 0], ["B", "1b", 0, 0, 0.5]], "relaxed_in": "r²SCAN", "starting_structure": "a calculated one from the Alexandria database"}, "values": {"sites": {"Rh": {"Vzz_1e21_V_per_m2": 3.44, "asymmetry": 0.88}, "Pd": {"Vzz_1e21_V_per_m2": -3.3, "asymmetry": 0.0, "isotope": "105Pd", "quadrupole_coupling_size_MHz": 52.7, "highest_NQR_line_MHz": 15.8}, "In": {"Vzz_1e21_V_per_m2": -2.96, "asymmetry": 0.0, "Vzz_axis": "along c", "isotope": "115In", "quadrupole_coupling_size_MHz": 55.3, "highest_NQR_line_MHz": 9.22}, "B": {"Vzz_1e21_V_per_m2": 0.45, "asymmetry": 0.0, "isotope": "11B", "quadrupole_coupling_size_MHz": 0.439, "highest_NQR_line_MHz": 0.219}}}, "ground_state": {"method": "r²SCAN", "program": "our DFT code", "energy_above_hull_meV_per_atom": 29, "magnetic_order": "none"}, "notes_on_the_results": {"notes": ["By Löwdin's projections, In's p orbital along the axis of Vzz holds 0.67 electrons, and the two across it 0.65 each on average. These counts move charge from anions to cations, so they compare only between sites with like neighbours, and to about 0.03 electron. In our tests an imbalance of under 0.2 electron followed the gradient poorly.", "At Rh, Pd and B, a coarser mesh of k-points may change the gradient by up to a quarter, or by 0.04 × 10²¹ V/m² where it is small.", "Where the asymmetry is near 1, Vzz's sign and axis say little."]}, "run_times": {"this_property": ["Our DFT code, r²SCAN single point with electric field gradients, 2 runs (5 atoms): 18 s (2,592 k-points) and 31 s (5,488 k-points) on 4 vCPUs (AMD EPYC).", "Our DFT code, r²SCAN single point (5 atoms, 1,152 k-points): 11 s on 4 vCPUs (AMD EPYC).", "Together these used 4.0 vCPU-minutes."]}}